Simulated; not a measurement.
{"formula": "LaI2F", "space_group": "R3m", "property": "refractive index and optical absorption", "method": {"name": "r²SCAN with spin–orbit coupling, by independent particles, with the shift that would give HSE06's gap without the coupling, and without excitons, local fields or phonons", "program": "dft", "known_error": "In our tests it missed 15 measured gaps of compounds of Tl, Pb or Bi by 0.4 eV on average, mostly too low, and eight refractive indices were 4% too high."}, "notes": ["Each transition is smeared by 0.1 eV, which limits how well an onset is placed.", "Local fields would lower the index and the absorption most for light polarised perpendicular to its layers. In our tests on four layered semiconductors, that index less the one within the layers was 0.2 to 0.6 too high, so a large birefringence may be half the real one, and a small one many times too small or of the wrong sign. r²SCAN misplaces the f levels of La, so the transitions from or to them are unreliable.", "The onsets share the error of HSE06's gap. In our tests on 150 semiconductors to which it gave 1 to 4 eV, HSE06 missed the measured gap by 0.3 eV on average, and was up to about 1 eV too narrow in ionic ones.", "The remaining notes are on the crystal's structure and ground state.", "The gap of a halide in r²SCAN+rVV10 is typically 25 to 35% too narrow, by our tests.", "With spin–orbit coupling a gap in r²SCAN+rVV10 is usually too narrow, so it needn't be nearer the real one than the gap without."], "structure": {"cell": {"a": 4.279, "c": 23.621}, "sites": [["La", "3a", 0, 0, 0], ["I", "3a", 0, 0, 0.2391], ["I", "3a", 0, 0, 0.4276], ["F", "3a", 0, 0, 0.6667]], "relaxed_in": "r²SCAN+rVV10", "starting_structure": "a calculated one from the Alexandria database"}, "values": {"refractive_index_at_long_wavelengths": 2.08, "electronic_permittivity": 4.32, "refractive_index_at_589_nm": 2.16, "refractive_index_at_589_nm_by_polarisation": {"across c": 2.14, "along c": 2.2}, "birefringence_at_long_wavelengths": 0.058, "birefringence_at_589_nm": 0.065, "abbe_number": 18, "onset_of_direct_absorption_at_1_per_μm_eV": 3.45, "onset_above_band_gap_eV": 0.06, "onset_of_direct_absorption_at_10_per_μm_eV": 4.1, "direct_absorption_at_589_nm_per_μm": 0, "efficiency_of_an_ideal_solar_cell_0.5_μm_thick_by_direct_absorption_percent": 1.5}, "ground_state": {"method": "r²SCAN+rVV10", "program": "dft", "energy_above_hull_meV_per_atom": 0, "magnetic_order": "none"}, "notes_on_the_results": {"notes": ["Every transition is moved up by 0.70 eV, which without the coupling would make the least direct gap 3.71 eV, as in HSE06. The coupling narrows r²SCAN's least direct gap by 0.32 eV, to 2.69 eV, which the shift makes 3.39 eV. It narrows r²SCAN's band gap by 0.32 eV, and the same change turns the 3.71 eV in HSE06 into 3.39 eV.", "Up to 10 eV, the mean ε₂, smoothed by 0.1 eV, has a peak of 7.1 at 6.6 eV.", "Without the coupling, by the same functional and shift, absorption would reach 1 per μm at 3.74 eV, which is 0.03 eV above its band gap of 3.71 eV; the index at 589 nm would be 2.15; the Abbe number would be 19.3; a film's efficiency would be 0.4%."]}, "run_times": {"this_property": ["r²SCAN single point, 2 runs (4 atoms): 5 s (81 k-points) and 7 s (392 k-points) on 4 vCPUs (Intel Xeon).", "r²SCAN single point with band energies, 2 runs (4 atoms, 81 k-points): 7 s (bands at 3 k-points) and 15 s (bands at 50 k-points) on 4 vCPUs (Intel Xeon).", "HSE06 single point with band energies (4 atoms, 81 k-points, bands at 3 k-points): 14 s on 16 vCPUs (Intel Xeon).", "r²SCAN+SOC single point with band energies (4 atoms, 81 k-points, with a search for the band edges over many further k-points): 5 s on 16 vCPUs (AMD EPYC).", "r²SCAN+SOC single point with independent-particle optics (4 atoms, 196 k-points, 24,500-point k-mesh for the optics, 122 bands): 14 min on 16 vCPUs (Intel Xeon).", "r²SCAN single point with independent-particle optics (4 atoms, 196 k-points, 24,500-point k-mesh for the optics, 61 bands): 1.8 min on 16 vCPUs (Intel Xeon).", "r²SCAN single point with independent-particle optics (4 atoms, 196 k-points, 61 bands, k·p interpolation between the k-points): 41 s on 4 vCPUs (Intel Xeon).", "Together these used 4.3 vCPU-hours."]}}